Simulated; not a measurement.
{"formula": "ZrTi3Ir4", "space_group": "P4/mmm", "property": "relaxed structure and formation energy", "method": {"name": "r²SCAN", "program": "dft", "known_error": "On alloys and other crystals with few anions or none in our tests, it missed measured formation enthalpies by 0.05 eV per atom and volumes by 1.5% on average. Its competing phases and elements may have used any of our builds. Put on one zero, their energies agreed within 0.13 meV per atom in nine of ten, but about one magnetic run in fifty ended in another state."}, "notes": ["A learned potential took the relaxation's first steps, and DFT finished it. No distortion of lower symmetry was looked for, except any that an order of spins or orbitals brings, so the crystal may be unstable against one.", "The values with spin–orbit coupling rest on a further run, with no atom moved and the spins started along c. All the others leave it out.", "The hull is built from a list of measured and predicted phases of these elements, in the same method. Most of those were relaxed by a learned potential and then loosely by DFT, which in a few left the potential's cell as it was.", "In our tests the cohesive energies of 22 transition metals missed by 0.4 eV per atom on average, and a compound carries its elements' errors in proportion.", "The states at the Fermi level are averaged over about 0.1 eV.", "A label such as Ti1 counts that element's sites, in the structure's order.", "The formation energy is relative to ω-Zr (lower in r²SCAN than its usual form), ω-Ti (lower in r²SCAN than its usual form) and fcc Ir.", "Our list of phases has no other structure of this formula, so none was compared.", "r²SCAN can give a metal moments that are too large, or that the real one lacks, and can choose the wrong order."], "structure": {"cell": {"a": 4.2, "c": 7.087}, "sites": [["Zr", "1a", 0, 0, 0], ["Ti", "1b", 0, 0, 0.5], ["Ti", "1c", 0.5, 0.5, 0], ["Ti", "1d", 0.5, 0.5, 0.5], ["Ir", "4i", 0, 0.5, 0.2756]], "relaxed_in": "r²SCAN", "before_relaxation": {"source": "a calculated one from the Alexandria database", "space_group": "P4/mmm", "cell": {"a": 4.215, "c": 7.126}, "sites": [["Zr", "1a", 0, 0, 0], ["Ti", "1b", 0, 0, 0.5], ["Ti", "1c", 0.5, 0.5, 0], ["Ti", "1d", 0.5, 0.5, 0.5], ["Ir", "4i", 0, 0.5, 0.2727]]}}, "values": {"formation_energy_eV_per_atom": -0.935, "energy_above_hull_meV_per_atom": 42, "cohesive_energy_eV_per_atom": 6.97, "band_gap_eV": 0.0, "states_at_fermi_level_per_eV_per_atom": 0.5, "unenhanced_sommerfeld_coefficient_mJ_per_K2_per_mol_of_atoms": 1.19, "density_g_per_cm3": 13.33, "volume_Å3_per_atom": 15.63, "magnetic_order": "antiferromagnetic", "kind_of_order_is_decided_in_this_method": true, "net_moment_μB_per_formula_unit": 0.0, "formation_energy_with_spin_orbit_eV_per_atom": -0.927, "band_gap_with_spin_orbit_eV": 0.0, "states_at_fermi_level_with_spin_orbit_per_eV_per_atom": 0.51, "dimensions_of_bonding": 3, "is_polar": false, "nearest_neighbours_Å": {"Ti–Ir": 2.63, "Zr–Ir": 2.87}, "neighbours": {"Zr": "8 Ir at 2.87 Å and 6 Ti (4 at 2.97 and 2 at 3.54 Å)", "Ti1": "8 Ir at 2.63 Å, 4 Ti at 2.97 Å and 2 Zr at 3.54 Å", "Ti2": "8 Ir at 2.87 Å and 4 Zr at 2.97 Å [cuboctahedron]", "Ti3": "8 Ir at 2.63 Å and 4 Ti at 2.97 Å [distorted cuboctahedron]", "Ir": "6 Ti (4 at 2.63 and 2 at 2.87 Å), 2 Zr at 2.87 Å and 4 Ir at 2.97 Å"}, "lowest_mixture_of_other_formulas": [{"formula": "TiIr", "space_group": "Cmmm", "share_of_atoms": 0.5, "formation_energy_eV_per_atom": -0.957, "structure_is_from": "OQMD"}, {"formula": "ZrTiIr2", "space_group": "Cmcm", "share_of_atoms": 0.5, "formation_energy_eV_per_atom": -0.999, "structure_is_by_analogy": true}], "energy_above_that_mixture_meV_per_atom": 42}, "run_times": {"relaxation_and_ground_state": ["The learned potential PET-MAD, first guess at the structure, which DFT may not use (8 atoms): 17 s on 4 vCPUs (AMD EPYC).", "r²SCAN single point, 9 runs: from 9 s (8 atoms, 294 k-points, light settings) to 34 s (8 atoms, 720 k-points, spin-polarised) on 4 vCPUs (AMD EPYC), summing to 2.9 min.", "r²SCAN single point, 3 runs (16 atoms, spin-polarised): from 15 s (144 k-points, light settings) to 30 s (360 k-points) on 16 vCPUs (AMD EPYC), summing to 62 s.", "r²SCAN relaxation, 2 runs (8 atoms, spin-polarised): 13 s (294 k-points, 6 steps) and 18 s (720 k-points, 4 steps) on 16 vCPUs (AMD EPYC).", "r²SCAN single point with band energies (16 atoms, 360 k-points, bands at 163 k-points, spin-polarised): 56 s on 16 vCPUs (AMD EPYC).", "r²SCAN single point with density of states (16 atoms, 72 k-points, 576-point k-mesh for the density of states, spin-polarised): 23 s on 16 vCPUs (AMD EPYC).", "r²SCAN+SOC single point with density of states (16 atoms, 72 k-points, 576-point k-mesh for the density of states): 69 s on 16 vCPUs (AMD EPYC).", "Together these used 77 vCPU-minutes."]}}